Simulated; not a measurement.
{"series": "Loss of I from ZnIZ as a radical, in the gas", "what_changes": "the ligand Z, which stays", "about": "These values are gathered from the members' own records, and the series may have further members that aren't given here. A pair of members is compared in the methods that have both. The methods disagree on it if two put it in opposite orders, each by more than any stated margin, and it's otherwise too close to tell if one is within that margin. Signs are counted likewise. A percentage is null where the mean size is within the margin. Agreement between methods doesn't show that they're right.", "quantities": [{"quantity": "the reaction's enthalpy at 298 K, in kJ/mol", "methods_and_checks": ["Single points, in Gaussian bases, on PBE0-D3(BJ) structures, with shared vibrational and spin–orbit terms. CCSD(T) is in a triple-zeta basis, with MP2's correction to quadruple zeta. A member may never have been made. The check that follows covers only the members that are marked as within it. On 36 measured main-group bond enthalpies (nearly all to H, halogens or alkyls, and none of them to Ga or In), ωB97M-V is off by a mean of 10 kJ/mol (3.1%), and passes the marks that were set beforehand."], "members": [{"member": "ZnHI (Z = H)", "note": "It's within the check.", "ωB97M-V": 324.6, "PBE0-D3(BJ)": 328.3, "r²SCAN-D4": 328.1, "ωB97M(2)": 337.4, "CCSD(T)": 339.4}, {"member": "ZnMeI (Z = Me)", "note": "It's within the check.", "ωB97M-V": 327.3, "PBE0-D3(BJ)": 331.8, "r²SCAN-D4": 331.3, "ωB97M(2)": 341.4, "CCSD(T)": 343.2}, {"member": "ZnClI (Z = Cl)", "note": "It's within the check.", "ωB97M-V": 306.3, "PBE0-D3(BJ)": 310.3, "r²SCAN-D4": 309.9, "ωB97M(2)": 318.5, "CCSD(T)": 321.6}, {"member": "ZnI2 (Z = I)", "note": "It's within the check.", "ωB97M-V": 298.9, "PBE0-D3(BJ)": 303.1, "r²SCAN-D4": 303.1, "ωB97M(2)": 313.5, "CCSD(T)": 314.7}], "agreement": {"margin": 4.0, "all methods": {"on_each_member's_sign": {"agree": 4, "disagree": 0}, "on_each_pair's_order": {"agree": 5, "disagree": 0, "too_close_to_tell": 1}}, "PBE0-D3(BJ) against ωB97M-V": {"on_each_member's_sign": {"agree": 4, "disagree": 0}, "on_each_pair's_order": {"agree": 5, "disagree": 0, "too_close_to_tell": 1}, "mean_difference": 4.1, "mean_absolute_difference_as_percent_of_the_mean_size": 1.3, "mean_absolute_difference_in_changes_between_members_as_percent_of_their_mean_size": 2.5}, "r²SCAN-D4 against ωB97M-V": {"on_each_member's_sign": {"agree": 4, "disagree": 0}, "on_each_pair's_order": {"agree": 5, "disagree": 0, "too_close_to_tell": 1}, "mean_difference": 3.83, "mean_absolute_difference_as_percent_of_the_mean_size": 1.2, "mean_absolute_difference_in_changes_between_members_as_percent_of_their_mean_size": 2.4}, "ωB97M(2) against ωB97M-V": {"on_each_member's_sign": {"agree": 4, "disagree": 0}, "on_each_pair's_order": {"agree": 5, "disagree": 0, "too_close_to_tell": 1}, "mean_difference": 13.4, "mean_absolute_difference_as_percent_of_the_mean_size": 4.3, "mean_absolute_difference_in_changes_between_members_as_percent_of_their_mean_size": 8.2}, "CCSD(T) against ωB97M-V": {"on_each_member's_sign": {"agree": 4, "disagree": 0}, "on_each_pair's_order": {"agree": 5, "disagree": 0, "too_close_to_tell": 1}, "mean_difference": 15.4, "mean_absolute_difference_as_percent_of_the_mean_size": 4.9, "mean_absolute_difference_in_changes_between_members_as_percent_of_their_mean_size": 3.7}}}, {"quantity": "the length of the bond that breaks, in Å", "methods_and_checks": ["Relaxed in PBE0-D3(BJ), in the DFT code. On 33 measured gas-phase bond lengths, PBE0-D3(BJ) is off by a mean of 0.009 Å (0.5%), and passes the marks that were set beforehand."], "members": [{"member": "ZnHI (Z = H)", "PBE0-D3(BJ)": 2.408}, {"member": "ZnMeI (Z = Me)", "PBE0-D3(BJ)": 2.415}, {"member": "ZnClI (Z = Cl)", "PBE0-D3(BJ)": 2.384}, {"member": "ZnI2 (Z = I)", "PBE0-D3(BJ)": 2.396}]}]}